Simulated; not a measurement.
{"formula": "GeI2", "space_group": "P-3m1", "property": "relaxed structure and ground state", "method": {"name": "HSEsol", "program": "dft", "in_general": "The crystal is relaxed with density functional theory in a plane-wave PAW code, using HSEsol, a hybrid of PBEsol with a quarter of exact exchange at short range, with spin. DFT starts from a learned potential's guess (PET-MAD or PET-OMat) where that lies near the starting structure, and from the starting structure too where the guess goes far. A few collinear magnetic orders are tried wherever a moment survives, and the relaxation keeps the starting symmetry unless such an order lowers it. All this is at 0 K, for perfectly ordered crystals, without zero-point energy, spin–orbit coupling, a Hubbard U or long-range dispersion forces. Here r²SCAN relaxes each crystal first and searches its magnetic orders. HSEsol then relaxes it again on a coarser k-mesh, and its energy is corrected to the usual mesh by the change that r²SCAN shows between the two. In HSE06, where we tested it, that leaves an error of about 2 meV per atom in an insulator, and up to 20 in a metal. Where both functionals give a crystal no moments and a gap of over 0.15 eV, and r²SCAN shows that the coarser mesh displaces its structure, that is corrected in the same way.", "caveats": ["Spin–orbit coupling, which is left out, may narrow this gap. In our tests on 207 iodides, pooled over methods from PBE and r²SCAN to hybrids and G₀W₀, it took 0.2 eV off the gap in the median, and up to 0.5.", "HSEsol keeps HSE06's screening length, which HSE06's authors chose partly by its agreement with 13 solids' measured band gaps, and this crystal may have been among them."]}, "structure": {"cell": {"a": 4.205, "c": 6.953}, "sites": [["Ge", "1a", 0, 0, 0], ["I", "2d", "1/3", "2/3", 0.2476]], "relaxed_in": "HSEsol", "starting_structure": "a calculated one from the Materials Cloud three-dimensional crystals database, as copied in the data set Massive Atomic Diversity", "before_relaxation": {"space_group": "P-3m1", "cell": {"a": 4.191, "c": 6.873}, "sites": [["Ge", "1a", 0, 0, 0], ["I", "2d", "1/3", "2/3", 0.252]]}}, "values": {"volume_Å3_per_atom": 35.49, "density_g_per_cm3": 5.09, "formation_energy_eV_per_atom": -0.329, "band_gap_eV": 2.51, "least_direct_gap_eV": 2.61, "magnetic_order": "none"}, "notes_on_the_results": {"notes": ["Relaxed GeI₂: space group P-3m1, 3 atoms in the primitive cell, 35.49 Å³ per atom, 5.09 g/cm³", "Neighbours: Ge has 6 I at 2.98 Å [GeI₆ octahedron]. I has 3 Ge at 2.98 Å.", "The strongest bonds, judged by their lengths, form layers, and the shortest contact between those is I–I at 4.27 Å.", "Formation energy: −0.329 eV per atom, from Ge (space group Fd-3m) and solid I₂ (space group Cmce).", "Magnetism: no moments.", "r²SCAN had relaxed the crystal to 37.69 Å³ per atom.", "Band gap (HSEsol): 2.51 eV, indirect, from a point near k = (0.14, 0, 0.31) to A. The least direct gap is 2.61 eV, at A. Spin–orbit coupling, which is left out, may narrow this gap. In our tests on 207 iodides, pooled over methods from PBE and r²SCAN to hybrids and G₀W₀, it took 0.2 eV off the gap in the median, and up to 0.5. On this structure r²SCAN's gap is 2.21 eV, and its least direct gap is 2.29 eV. Here k is in the reciprocal axes of the conventional cell."]}, "run_times": {"this_calculation": ["r²SCAN single point, 3 runs (3 atoms): from 3 s (75 k-points) to 5 s (108 k-points, spin-polarised) on 4 vCPUs (AMD EPYC), summing to 12 s.", "r²SCAN relaxation, 2 runs (3 atoms): 5 s (108 k-points, 6 steps) and 7 s (450 k-points, 3 steps) on 4 vCPUs (AMD EPYC).", "HSEsol relaxation (3 atoms, 75 k-points, 7 steps): 46 s on 16 vCPUs (AMD EPYC).", "r²SCAN single point with band energies, 3 runs (3 atoms, 144 k-points): from 4 s (bands at 70 k-points) to 5 s (bands at 11 k-points) on 4 vCPUs (AMD EPYC), summing to 13 s.", "HSEsol single point with band energies (3 atoms, 144 k-points, bands at 2 k-points): 23 s on 16 vCPUs (AMD EPYC).", "Together these used 21 vCPU-minutes."]}}